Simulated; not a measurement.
{"formula": "PoSeS", "space_group": "P2_1/m", "property": "effective masses", "method": {"name": "r²SCAN+rVV10 without spin–orbit coupling or phonons, as the bare bands' conductivity masses, averaged over each edge's carriers at 300 K", "program": "The DFT code and BoltzTraP2 26.3.1", "known_error": "In our tests on two lead chalcogenides, of whose gaps spin–orbit coupling takes much, masses without it were about four times the measured ones or more."}, "notes": ["The layers lie in the bc plane.", "A carrier's mass is the harmonic mean over directions.", "The distance to the next band is the least at one k-point, among the states within 0.1 eV of the edge.", "Coordinates of k are in the reciprocal axes of the conventional cell.", "The remaining notes are on the crystal's structure and ground state.", "Nearly all the compounds of Po from which the hull is built are copies of like elements' compounds, so a missing competing phase is likelier than usual.", "The ground state's two gaps alone don't show whether spin–orbit coupling has inverted the bands.", "Without spin–orbit coupling, the gap in r²SCAN+rVV10 of a compound of Pb, Bi or Po can be far wider than the real one, as it is in PbTe and Bi₂Te₃.", "With spin–orbit coupling a gap in r²SCAN+rVV10 is usually too narrow, unless the bands are inverted, so it needn't be nearer the real one than the gap without."], "caution": "Some of these results are doubtful; see the notes after them.", "values": {"electron_mass_mₑ": 0.16, "electron_masses_by_direction_mₑ": {"along b": 0.11, "at 2° from c": 0.12, "at 2° from the normal to the bc plane": 0.49}, "electron_mass_within_layers_mₑ": 0.12, "electron_density_of_states_mass_mₑ": 0.17, "effective_density_of_conduction_states_at_300_K_per_cm3": 1.8e+18, "conduction_bottom_at": "zone-boundary point k = (0.5, 0, 0)", "distance_to_the_next_conduction_band_eV": 0.97, "hole_mass_mₑ": 0.63, "hole_masses_by_direction_mₑ": {"at 4° from [10−1]": 0.54, "at 4° from [101]": 0.66, "along b": 0.72}, "hole_mass_within_layers_mₑ": 0.65, "hole_density_of_states_mass_mₑ": 1.2, "effective_density_of_valence_states_at_300_K_per_cm3": 3.5e+19, "valence_top_at": "near k = (0.5, 0.33, 0)", "distance_to_the_next_valence_band_eV": 0.05}, "structure": {"cell": {"a": 6.065, "b": 3.987, "c": 6.907, "beta": 89.75}, "sites": [["Po", "2e", -0.0002, 0.25, 0.2445], ["Se", "2e", 0.7206, 0.25, 0.5892], ["S", "2e", 0.2566, 0.25, 0.9205]], "relaxed_in": "r²SCAN+rVV10", "starting_structure": "a guess, made by putting other elements into another crystal's structure, with its cell estimated from like compounds, by learned potentials and a fit to DFT's volumes"}, "ground_state": {"method": "r²SCAN+rVV10", "program": "dft", "energy_above_hull_meV_per_atom": 0, "magnetic_order": "none"}, "notes_on_the_results": {"notes": ["Spin–orbit coupling, which is left out, takes much of HSE06's gap, so the real masses may be far from these, and even several times lighter.", "Spin–orbit coupling may invert these bands, which would make these masses false."]}, "run_times": {"this_property": ["r²SCAN+rVV10 single point with band energies, 2 runs (6 atoms, 144 k-points): 34 s (bands at 1 k-point) and 54 s (bands at 95 k-points) on 4 vCPUs (Intel Xeon).", "r²SCAN+rVV10 single point with band energies, 4 runs (6 atoms, 144 k-points): from 11 s (bands at 320 k-points) to 15 s (bands at 252 k-points) on 16 vCPUs, summing to 52 s.", "BoltzTraP2, band interpolation and Boltzmann transport (6 atoms, 3 bands, 598 irreducible k-points): 9 s on 4 vCPUs (AMD EPYC).", "Together these used 20 vCPU-minutes."]}}